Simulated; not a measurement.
{"formula": "Cu3PS4", "space_group": "P-43m", "property": "Bader charges", "method": {"name": "r²SCAN, with Bader's analysis of the density", "program": "our DFT code", "known_error": "In our tests on over 100 crystals, our DFT code's and VASP's mean charges of an element differed by 0.01 e in the median, and by about 0.3 e at most, in perchlorates, where our DFT code's match a calculation with all the electrons."}, "notes": ["A Bader charge is not an oxidation state: in a salt it's usually smaller, and in an alloy it also counts how the atoms share the space.", "Our own script averages the atoms' charges, and gives any maximum of the density on a bond between two like atoms of a non-metal or metalloid to those atoms.", "Electrons between the atoms, as in an electride, count as an atom's unless the density has a maximum there.", "The remaining notes are on the crystal's structure and ground state.", "r²SCAN puts Cu's and Ag's filled d levels too high, so such a compound's gap is typically 0.6 to 1.1 eV too narrow, and can close."], "structure": {"cell": {"a": 5.16}, "sites": [["Cu", "3c", 0, 0.5, 0.5], ["P", "1a", 0, 0, 0], ["S", "4e", 0.2355, 0.2355, 0.2355]], "relaxed_in": "r²SCAN", "starting_structure": "a calculated one from the Open Quantum Materials Database"}, "values": {"mean_charges_e": {"Cu": 0.56, "P": 1.18, "S": -0.72}, "mean_basin_volumes_Å3": {"Cu": 13.3, "P": 11.9, "S": 21.4}}, "ground_state": {"method": "r²SCAN", "program": "our DFT code", "energy_above_hull_meV_per_atom": 40, "magnetic_order": "none"}, "notes_on_the_results": {"notes": ["The remaining notes are on the crystal's structure and ground state.", "The crystal lies 40 meV per atom above another structure of this formula, a measured one (COD 8104123) in space group Pmn2_1."]}, "run_times": {"this_property": ["Our DFT code, r²SCAN single point with Bader charges (8 atoms, 686 k-points): 17 s on 4 vCPUs (AMD EPYC)."]}}